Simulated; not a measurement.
{"formula": "MgSnAsP", "space_group": "I2_12_12_1", "property": "Seebeck coefficient against doping and temperature", "of": {"carriers": "holes"}, "method": {"name": "Boltzmann equation at a constant relaxation time, on r²SCAN's bands with spin–orbit coupling and without rVV10", "program": "The DFT code and BoltzTraP2 26.3.1"}, "notes": ["BoltzTraP2 interpolated the bands from 269 k-points that symmetry leaves distinct, and misses further points near the edges by about 2 meV.", "Each mass is that of one parabolic band with as many holes and the same conductivity or Seebeck coefficient.", "The values without an axis are for grains of all orientations side by side.", "While one sign of carrier conducts, the coefficient depends on how the relaxation time changes with energy, and not on its length. The second set of values has scattering in proportion to the density of states, which in doped crystals missed measurements by more, nearly always falling short, and sometimes had the wrong sign.", "Doping only moves the Fermi level in the static crystal's bands, which is crude at 10²¹ per cm³. Phonon drag and polarons are left out, and whether the crystal can be so doped or so heated isn't calculated.", "The remaining notes are on the crystal's structure and ground state.", "The gap in r²SCAN+rVV10 is typically 20 to 30% too narrow, by our tests."], "caution": "Some of these results are doubtful; see the notes after them.", "values": {"net_doping_per_cm3": [1e+18, 1e+19, 1e+20, 1e+21], "seebeck_coefficient_microvolt_per_K": {"300 K": [498, 309, 152, 61], "600 K": [634, 438, 252, 109], "900 K": [706, 508, 315, 145]}, "seebeck_coefficient_with_scattering_by_density_of_states_microvolt_per_K": {"300 K": [365, 186, 76, 29], "600 K": [516, 321, 154, 52], "900 K": [592, 401, 216, 76]}, "seebeck_coefficient_by_axis_microvolt_per_K": {"a": {"300 K": [504, 313, 150, 61], "600 K": [634, 438, 252, 109], "900 K": [705, 508, 315, 146]}, "b": {"300 K": [506, 314, 152, 63], "600 K": [638, 441, 255, 111], "900 K": [708, 511, 317, 146]}, "c": {"300 K": [485, 300, 153, 58], "600 K": [631, 435, 250, 107], "900 K": [703, 506, 313, 144]}}, "conductivity_over_relaxation_time_1e18_per_ohm_m_s": {"300 K": [0.043, 0.42, 3.9, 35], "600 K": [0.038, 0.38, 3.7, 34], "900 K": [0.035, 0.35, 3.4, 31]}, "conductivity_over_relaxation_time_by_axis_1e18_per_ohm_m_s": {"a": {"300 K": [0.042, 0.42, 4.0, 34], "600 K": [0.038, 0.38, 3.7, 33], "900 K": [0.035, 0.35, 3.4, 31]}, "b": {"300 K": [0.04, 0.39, 3.7, 34], "600 K": [0.036, 0.36, 3.5, 33], "900 K": [0.034, 0.34, 3.3, 31]}, "c": {"300 K": [0.048, 0.46, 4.1, 35], "600 K": [0.04, 0.4, 3.8, 34], "900 K": [0.036, 0.36, 3.5, 32]}}, "undoped_seebeck_coefficient_microvolt_per_K": {"900 K": -430}, "undoped_seebeck_coefficient_with_scattering_by_density_of_states_microvolt_per_K": {"900 K": -759}, "undoped_seebeck_coefficient_by_axis_microvolt_per_K": {"a": {"900 K": -438}, "b": {"900 K": -450}, "c": {"900 K": -400}}, "undoped_conductivity_over_relaxation_time_1e18_per_ohm_m_s": {"900 K": 0.00097}, "undoped_conductivity_over_relaxation_time_by_axis_1e18_per_ohm_m_s": {"a": {"900 K": 0.00098}, "b": {"900 K": 0.00098}, "c": {"900 K": 0.00096}}, "undoped_carriers_of_each_sign_per_cm3": {"900 K": 6500000000000000.0}, "fermi_level_below_the_valence_band_top_eV": {"300 K": [-0.07, -0.01, 0.08, 0.25], "600 K": [-0.22, -0.1, 0.03, 0.23], "900 K": [-0.4, -0.22, -0.04, 0.2]}, "conductivity_mass_in_electron_masses": {"300 K": [0.65, 0.67, 0.72, 0.81], "600 K": [0.74, 0.74, 0.76, 0.84], "900 K": [0.81, 0.81, 0.82, 0.9]}, "seebeck_mass_in_electron_masses": {"300 K": [1.0, 1.1, 1.3, 2.1], "600 K": [1.5, 1.5, 1.6, 2.0], "900 K": [1.7, 1.7, 1.8, 1.9]}, "highest_power_factor_over_relaxation_time_1e10_W_per_m_K2_s": {"300 K": 13, "600 K": 40, "900 K": 66}, "doping_at_that_power_factor_per_cm3": {"300 K": 9e+20, "600 K": 1e+21, "900 K": 1e+21}, "seebeck_coefficient_at_that_power_factor_microvolt_per_K": {"300 K": 63, "600 K": 111, "900 K": 145}, "with_a_coefficient_of_at_least_100_microvolt_per_K": {"highest_power_factor_over_relaxation_time_1e10_W_per_m_K2_s": {"300 K": 11}, "doping_at_that_power_factor_per_cm3": {"300 K": 3e+20}, "seebeck_coefficient_at_that_power_factor_microvolt_per_K": {"300 K": 100}}, "gap_of_these_bands_eV": 1.38}, "structure": {"cell": {"a": 5.934, "b": 6.011, "c": 11.674}, "sites": [["Mg", "4c", 0, 0.25, 0.1169], ["Sn", "4c", 0, 0.25, 0.6235], ["As", "4a", 0.7562, 0, 0.25], ["P", "4b", 0.25, 0.9916, 0]], "relaxed_in": "r²SCAN+rVV10", "starting_structure": "a calculated one from the Open Quantum Materials Database"}, "ground_state": {"method": "r²SCAN+rVV10", "program": "dft", "energy_above_hull_meV_per_atom": 3, "magnetic_order": "none"}, "notes_on_the_results": {"notes": ["The bands have a gap of 1.38 eV, against a gap of 1.42 eV without spin–orbit coupling.", "Within 0.3 eV of their top, the valence bands have maxima at Γ (one valley), at Γ (one valley, 0.05 eV lower) and at Γ (one valley, 0.23 eV lower).", "The undoped values hang on the gap, and the coefficient above all on the assumption that electrons and holes have the same relaxation time. At 900 K they hold only for a perfect crystal, since a real one's defects can outnumber so few carriers. At 300 and 600 K the gap is too wide for the sums to give them.", "The highest power factor is sought among the dopings of 10¹⁷ to 10²¹ per cm³ that give the coefficient the carriers' own sign, and leave the Fermi level within 0.5 eV of the gap. At 900 K it is still rising at one of those limits. At 300 K its coefficient is under 100 μV/K in size, so the carriers' own conduction of heat would leave a poor thermoelectric."], "on_the_method": {"known_error": "In our only tests with gaps over 1 eV in r²SCAN, on three oxides and TiCoSb, whose gaps reach 2.2 eV, it fell short of all 14 measured coefficients, typically by a third."}}, "run_times": {"this_property": ["r²SCAN single point, 2 runs (8 atoms): 4 s (48 k-points) and 14 s (200 k-points) on 4 vCPUs.", "r²SCAN single point with band energies, 2 runs (8 atoms, 48 k-points): 14 s (bands at 19 k-points) and 22 s (bands at 76 k-points) on 4 vCPUs.", "r²SCAN+SOC single point with band energies, 4 runs (8 atoms, 48 k-points): from 14 s (bands at 17 k-points) to 36 s (bands at 142 k-points) on 16 vCPUs (AMD EPYC), summing to 99 s.", "BoltzTraP2, band interpolation and Boltzmann transport (8 atoms, 16 bands, 269 irreducible k-points): 19 s on 4 vCPUs (AMD EPYC).", "BoltzTraP2, band interpolation and search for valleys (8 atoms, 16 bands, 269 irreducible k-points): 15 s on 4 vCPUs (AMD EPYC).", "Together these used 32 vCPU-minutes."]}}